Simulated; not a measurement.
{"formula": "CsPbNiF6", "space_group": "P312", "property": "effective masses", "method": {"name": "r²SCAN+U without spin–orbit coupling or phonons, as the bare bands' conductivity masses, averaged over each edge's carriers at 300 K", "program": "The DFT code and BoltzTraP2 26.3.1"}, "notes": ["A carrier's mass is the harmonic mean over directions.", "The distance to the next band is the least at one k-point, among the states within 0.1 eV of the edge.", "The moments are held in their order, which a real crystal may have lost at 300 K. Another order, even of nearly the same energy, can halve or double a heavy mass.", "Values are capped at 50 mₑ. A heavier mass is only rough, and the interpolation's noise can make it far too light.", "These masses can depend strongly on the U, and with the same U two codes differed by a quarter in one of our tests. Real carriers in such a crystal may hop as small polarons, which are left out.", "The remaining notes are on the crystal's structure and ground state.", "In our tests on five chlorides and bromides, the gap in r²SCAN with a U was up to 1.5 eV too narrow. We have tested no fluoride, whose gap may be several eV too narrow.", "r²SCAN+U can choose the wrong magnetic order, or give one to a crystal that really has none."], "caution": "Some of these results are doubtful; see the notes after them.", "structure": {"cell": {"a": 5.733, "c": 6.455}, "sites": [["Cs", "1a", 0, 0, 0], ["Pb", "1d", "1/3", "2/3", 0.5], ["Ni", "1f", "2/3", "1/3", 0.5], ["F", "6l", 0.395, 0.0326, 0.3213]], "relaxed_in": "r²SCAN+U (U = 2.4 eV on Ni)", "starting_structure": "a calculated one from the Alexandria database"}, "values": {"electron_mass_mₑ": 3.4, "electron_masses_by_direction_mₑ": {"in the ab plane": 2.3, "along c": "over 50"}, "electron_density_of_states_mass_mₑ": 3.3, "effective_density_of_conduction_states_at_300_K_per_cm3": 1.5e+20, "distance_to_the_next_conduction_band_of_its_spin_eV": 3.7, "hole_mass_mₑ": 7.7, "hole_masses_by_direction_mₑ": {"in the ab plane": 5.2, "along c": "over 50"}, "hole_density_of_states_mass_mₑ": 11, "effective_density_of_valence_states_at_300_K_per_cm3": 8.8e+20, "distance_to_the_next_valence_band_of_its_spin_eV": 1.22}, "ground_state": {"method": "r²SCAN+U", "program": "dft", "energy_above_hull_meV_per_atom": 128, "magnetic_order": "antiferromagnetic", "kind_of_order_is_decided_in_this_method": false}, "notes_on_the_results": {"notes": ["Electrons: 2.27 mₑ in the ab plane and 170 along c, with a harmonic mean of 3.38. Their density-of-states mass, with all bands and valleys, is 3.31 mₑ. At the edge's own wavevector, the next band of its spin lies 3.86 eV higher. Among the states within 0.1 eV of the edge, that vertical distance falls to about 3.70 eV.", "Holes: 5.17 mₑ in the ab plane and 33000 along c, with a harmonic mean of 7.75. Their density-of-states mass, with all bands and valleys, is 10.7 mₑ. At the edge's own wavevector, the next band of its spin lies 1.33 eV lower. Among the states within 0.1 eV of the edge, that vertical distance falls to about 1.22 eV.", "The gap of these bands, 0.35 eV, is well under HSE06's, 1.19, but HSE06 can overstate the gaps of such compounds, so either may be the nearer.", "The real crystal may be a metal, without these band edges.", "The magnetic cell is twice as large as the crystal's primitive cell. That folds the bands, so the next band can be the same one, brought from another wavevector.", "The remaining notes are on the crystal's structure and ground state.", "The magnetic order is undecided, since the lowest states are too close to rank with confidence.", "The gap depends on the order: in r²SCAN+U and on the same k-points, another state, with a net moment of 3.0 μB per formula unit, has a gap that is 0.11 eV narrower."], "on_the_method": {"known_error": "We have no test on magnets or on bands as narrow as its electrons' and holes', whose masses depend strongly on the functional and the U, and whose real carriers often hop as small polarons."}}, "run_times": {"this_property": ["r²SCAN+U single point with band energies, 5 runs (18 atoms, 147 k-points, spin-polarised): from 15 s (bands at 1 k-point) to 2.0 min (bands at 320 k-points) on 16 vCPUs (Intel Xeon), summing to 5.5 min.", "BoltzTraP2, band interpolation and Boltzmann transport (18 atoms, 4 bands, 96 irreducible k-points): 4 s on 4 vCPUs (AMD EPYC).", "Together these used 88 vCPU-minutes."]}}